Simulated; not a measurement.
{"formula": "Mo2Ga2Al7", "space_group": "C2/m", "property": "orbital make-up of the electronic states", "method": {"name": "r²SCAN, with Löwdin's projections of the states", "program": "our DFT code", "known_error": "In our tests on 61 crystals, our DFT code and VASP agreed within 0.05 eV on a centre and 1 point on a share nine times in ten, but another choice of orbitals often changes a share by 10 to 60% of itself, and typically moves a centre by 0.1 eV, or by 0.3 for an early metal's d and 0.7 for a metal's p."}, "notes": ["Our DFT code projects the states on free atoms' orbitals, made orthogonal by Löwdin's method, and our own script averages over energy, so counts and shares are approximate.", "A shell's centre is the mean energy of the middle 80% of its filled states, over all its element's atoms, and its marks are the means around their 10% and 90% points. Its count includes its share of the bonds, so a formally empty shell has one too.", "Energies are from the Fermi level, and states are counted down to −17 eV. A shell may have gaps between its marks, so its centre is a mean and needn't be a level. Weight in a distant band can pull a mark far out, and the centre too.", "Densities of states are of both spins, and are converged to about 5%, except beside narrow peaks and in dips. Those at the Fermi level are averaged over about 0.1 eV, so beside a steep edge they take in its tail.", "The rest of the states lies in shells that aren't named, such as most elements' outer s, or in no orbital, as between the atoms. Most metals' empty p shells aren't projected on, so their neighbours' counts and shares take in part of that weight."], "values": {"filled_shells": {"Mo 4d": {"electrons_per_atom": 5.8, "centre_eV": -2.54, "lower_mark_eV": -5.3, "upper_mark_eV": -0.7}, "Ga 4s": {"electrons_per_atom": 1.0, "centre_eV": -7.31, "lower_mark_eV": -10.6, "upper_mark_eV": -3.1}, "Ga 4p": {"electrons_per_atom": 2.2, "centre_eV": -4.23, "lower_mark_eV": -8.5, "upper_mark_eV": -1.0}, "Al 3p": {"electrons_per_atom": 2.0, "centre_eV": -4.28, "lower_mark_eV": -8.8, "upper_mark_eV": -1.2}}, "states_at_the_fermi_level_per_eV_per_atom": 0.26, "mean_states_per_eV_per_atom_in_ranges_from_the_fermi_level": {"−1.5 to 0 eV": 0.36, "−0.3 to 0 eV": 0.27, "0 to 0.3 eV": 0.33, "0 to 1.5 eV": 0.4}, "shares_at_the_fermi_level_percent": {"Mo 4d": 41, "Al 3p": 31, "Ga 4p": 13, "Ga 4s": 2, "the rest": 13}, "states_at_the_fermi_level_per_eV_per_atom_of_its_element": {"Mo 4d": 0.58, "Ga 4s": 0.023, "Ga 4p": 0.19, "Al 3p": 0.13}}, "structure": {"cell": {"a": 6.999, "b": 8.189, "c": 6.518, "beta": 110.03}, "sites": [["Mo", "4i", 0.3902, 0, 0.6997], ["Ga", "4g", 0, 0.2657, 0], ["Al", "2c", 0, 0, 0.5], ["Al", "4i", 0.2079, 0, 0.9867], ["Al", "8j", 0.1901, 0.3038, 0.6586]], "relaxed_in": "r²SCAN", "starting_structure": "a calculated one from the Alexandria database"}, "ground_state": {"method": "r²SCAN", "program": "our DFT code", "energy_above_hull_meV_per_atom": 91, "magnetic_order": "none"}, "notes_on_the_results": {"notes": ["Within 1.5 eV of the Fermi level the density of states, per eV and atom and averaged over about 0.1 eV, is highest (0.52) at +0.45 eV. Within 1.5 eV of the Fermi level it is lowest (0.25) at −0.05 eV."]}, "run_times": {"this_property": ["Our DFT code, r²SCAN single point with density of states (11 atoms, 294 k-points, 1,859-point k-mesh for the density of states): 30 s on 16 vCPUs (AMD EPYC)."]}}